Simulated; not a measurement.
{"formula": "Yb2CuGe4O12", "space_group": "P-1", "property": "relaxed structure and formation energy", "method": {"name": "r²SCAN+U (U = 3 eV on Cu)", "program": "our DFT code", "known_error": "On oxides, oxysalts and halides of mono- and divalent Cu in our tests, each left out of the fit of its elements' energies, it missed measured formation enthalpies by 0.02 eV per atom on average."}, "notes": ["The values with spin–orbit coupling rest on a further run, with no atom moved and the spins started along c. All the others leave it out. In our tests on six compounds, our DFT code and VASP differed by 0.01 eV per atom on average in the coupling's effect on the formation energy.", "The hull is built from a list of measured and predicted phases of these elements, in the same method. Most of those were relaxed by a learned potential and then loosely by DFT, which in a few left the potential's cell as it was.", "The energies of the metals with a U, and of O₂, F₂ and Cl₂, each have a shift that is fitted to measured formation enthalpies.", "A label such as Ge1 counts that element's sites, in the structure's order.", "The formation energy is relative to fcc Yb, Cu's fitted energy, diamond Ge and O₂'s fitted energy.", "Our list of phases has no other structure of this formula, so none was compared.", "r²SCAN binds trivalent Yb too weakly, by about 0.6 eV for each Yb atom beyond its usual error, and divalent YbCl₂ by 0.4, in our tests against measurement. It also puts Yb's filled 4f levels too high, which narrows the gap of a compound of divalent Yb or closes it.", "Its gap is called direct or indirect in the zone of the magnetic cell, which is twice as large as the crystal's primitive cell and folds its bands.", "Beside the open 4f shell of trivalent Ce, Eu or Yb, the gap in r²SCAN+U usually opens at the 4f levels, and was 4 to 8 times too narrow in our tests on five oxides.", "With spin–orbit coupling a gap in r²SCAN+U is usually too narrow, so it needn't be nearer the real one than the gap without.", "r²SCAN+U can choose the wrong magnetic order, or give one to a crystal that really has none."], "caution": "Some of these results are doubtful; see the notes after them.", "values": {"formation_energy_eV_per_atom": -2.252, "energy_above_hull_meV_per_atom": 41, "band_gap_eV": 0.97, "gap_is_direct": true, "least_direct_gap_eV": 0.97, "density_g_per_cm3": 6.01, "volume_Å3_per_atom": 12.98, "magnetic_order": "antiferromagnetic", "kind_of_order_is_decided_in_this_method": true, "net_moment_μB_per_formula_unit": 0.0, "formation_energy_with_spin_orbit_eV_per_atom": -2.265, "band_gap_with_spin_orbit_eV": 0.81, "dimensions_of_bonding": 3, "is_polar": false, "nearest_neighbours_Å": {"Ge–O": 1.73, "Cu–O": 1.96, "Yb–O": 2.2}, "neighbours": {"Yb": "7 O at 2.20 to 2.58 Å", "Cu": "6 O (4 at 1.96 and 2 at 2.77 Å) [CuO₄ square, angles 84 to 96°]", "Ge1 and Ge2": "4 O at 1.73 to 1.79 Å [GeO₄ tetrahedron, angles 91 to 117°]", "O1 and O3": "1 Ge at 1.73 Å, 1 Cu at 1.96 Å (Ge–O–Cu 132 to 137°) and 1 Yb at 2.20 to 2.28 Å", "O2 and O5": "1 Ge at 1.73 to 1.74 Å and 2 Yb at 2.23 to 2.32 Å", "O4": "2 Ge at 1.76 and 1.77 Å (124° apart) and 1 Cu at 2.77 Å", "O6": "2 Ge at 1.77 and 1.79 Å (141° apart) and 1 Yb at 2.58 Å"}, "shortest_distances_of_other_pairs_Å": {"Ge–Ge": 3.11, "Yb–Cu": 3.25, "Yb–Ge": 3.27, "Cu–Ge": 3.38, "Yb–Yb": 3.59}, "lowest_mixture_of_other_formulas": [{"formula": "Yb2Ge2O7", "space_group": "Fd-3m", "share_of_atoms": 0.579, "formation_energy_eV_per_atom": -2.767, "structure_is_from": "the Materials Project"}, {"formula": "GeO2", "space_group": "P4_2/mnm", "share_of_atoms": 0.316, "formation_energy_eV_per_atom": -1.917, "structure_is_from": "the Materials Project"}, {"formula": "CuO", "space_group": "C2/c", "share_of_atoms": 0.105, "formation_energy_eV_per_atom": -0.813, "structure_is_from": "the Materials Project"}], "energy_above_that_mixture_meV_per_atom": 41}, "structure": {"cell": {"a": 4.919, "b": 7.117, "c": 7.875, "alpha": 66.57, "beta": 87.01, "gamma": 77.33}, "sites": [["Yb", "2i", 0.0442, 0.7708, 0.4497], ["Cu", "1a", 0, 0, 0], ["Ge", "2i", 0.4165, 0.3817, 0.7938], ["Ge", "2i", 0.4579, 0.1658, 0.224], ["O", "2i", 0.2504, 0.0106, 0.7966], ["O", "2i", 0.2103, 0.4252, 0.6053], ["O", "2i", 0.2557, 0.7754, 0.1948], ["O", "2i", 0.2638, 0.3012, 0.0107], ["O", "2i", 0.2232, 0.066, 0.3905], ["O", "2i", 0.4136, 0.6558, 0.7133]], "relaxed_in": "r²SCAN+U (U = 3 eV on Cu)", "before_relaxation": {"source": "a calculated one from the Materials Project", "space_group": "P-1", "cell": {"a": 4.875, "b": 7.361, "c": 7.998, "alpha": 66.33, "beta": 86.95, "gamma": 76.12}, "sites": [["Yb", "2i", 0.0638, 0.7604, 0.4561], ["Cu", "1a", 0, 0, 0], ["Ge", "2i", 0.4116, 0.3789, 0.8013], ["Ge", "2i", 0.4696, 0.1735, 0.2219], ["O", "2i", 0.2243, 0.0003, 0.804], ["O", "2i", 0.2343, 0.4071, 0.6085], ["O", "2i", 0.2426, 0.7775, 0.1785], ["O", "2i", 0.2508, 0.2961, 0.0162], ["O", "2i", 0.2594, 0.0558, 0.3983], ["O", "2i", 0.3988, 0.6479, 0.7273]]}}, "notes_on_the_results": {"notes": ["DFT reaches this structure both by itself and after a learned potential has taken the relaxation's first steps. No distortion of lower symmetry was looked for, except any that an order of spins or orbitals brings, so the crystal may be unstable against one.", "The relaxed crystal is itself among the listed phases, one from the Materials Project, and the Materials Project or the COD lists a sample in its space group.", "Relaxing the crystal in its magnetic order failed or led to another order, so its structure is not its own minimum.", "Occupations of the d shells' natural orbitals, out of 1 for each spin, with U = 3 eV on Cu: Cu, majority 1.00 × 3, 0.99 × 2 and minority 1.00 × 3, 0.98, 0.30.", "The electrons with a U may settle in several states, and this is the lowest that a search found in this cell.", "Its band edges weren't searched for again with spin–orbit coupling, so its gap with that may be too wide."]}, "run_times": {"relaxation_and_ground_state": ["The learned potential PET-MAD, first guess at the structure, which DFT may not use (19 atoms): 17 s on 4 vCPUs (AMD EPYC).", "Our DFT code, r²SCAN+U single point, 32 runs: from 23 s (19 atoms, 80 k-points, light settings) to 18 min (19 atoms, 192 k-points, spin-polarised) on 16 vCPUs (AMD EPYC), summing to 1.7 h.", "Our DFT code, r²SCAN+U single point, 2 runs (38 atoms, 80 k-points, spin-polarised): 4.8 to 8.7 min each on 32 vCPUs (AMD EPYC).", "Our DFT code, r²SCAN+U search for the lowest filling of the orbitals, 2 runs (19 atoms, 12 k-points, spin-polarised, light settings): 4.5 to 4.7 min each on 4 vCPUs (AMD EPYC).", "Our DFT code, r²SCAN+U search for the lowest filling of the orbitals (38 atoms, 6 k-points, spin-polarised, light settings): 2.9 min on 16 vCPUs (AMD EPYC).", "Our DFT code, r²SCAN+U relaxation, with its SCF unconverged, 2 runs (19 atoms, 72 k-points, spin-polarised): 1.9 to 2.2 min each on 16 vCPUs (AMD EPYC).", "Our DFT code, r²SCAN+U relaxation, 3 runs (spin-polarised): from 4.0 min (38 atoms, 24 k-points, 3 steps) to 19 min (19 atoms, 72 k-points, 10 steps) on 16 vCPUs (AMD EPYC), summing to 40 min.", "Our DFT code, r²SCAN+U relaxation, 2 runs (38 atoms, spin-polarised, 9 steps): 8.1 min (24 k-points) and 56 min (80 k-points) on 32 vCPUs (AMD EPYC).", "Our DFT code, r²SCAN+U single point with band energies, 3 runs (38 atoms, spin-polarised): from 2.8 min (16 k-points, bands at 15 k-points) to 11 min (80 k-points, bands at 70 k-points) on 16 vCPUs (AMD EPYC), summing to 24 min.", "Our DFT code, r²SCAN+U+SOC single point with band energies, with its SCF unconverged (38 atoms, 16 k-points, bands at 15 k-points): 25 min on 16 vCPUs (AMD EPYC).", "Our DFT code, r²SCAN+U+SOC single point with band energies (38 atoms, 16 k-points, bands at 15 k-points): 21 min on 32 vCPUs (Intel Xeon).", "Together these used 107 vCPU-hours."]}}